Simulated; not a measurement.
{"formula": "Rb4YAc3O8", "space_group": "R-3m", "property": "electric field gradients and quadrupole couplings", "method": {"name": "r²SCAN", "program": "dft", "known_error": "In our tests on 74 crystals, 83 quadrupole couplings of various elements lay typically 10% from the measured ones, and within 25% four times in five, though small ones can be far off."}, "notes": ["The gradients are for atoms at rest. Vzz is the tensor's principal value of largest size. A coupling is the size of eQVzz/h, for the isotope's tabulated quadrupole moment Q (Stone, IAEA, INDC(NDS)-0833, 2021). A site's number counts its element's sites in the structure's order.", "We haven't compared a gradient at Ac with measurement, so the known error doesn't cover it.", "The values leave out spin–orbit coupling.", "The remaining notes are on the crystal's structure and ground state.", "The gap in r²SCAN is typically 20 to 30% too narrow, by our tests.", "With spin–orbit coupling a gap in r²SCAN is usually too narrow, so it needn't be nearer the real one than the gap without."], "structure": {"cell": {"a": 7.554, "c": 19.709}, "sites": [["Rb", "3a", 0, 0, 0], ["Rb", "9e", 0.5, 0, 0], ["Y", "3b", 0, 0, 0.5], ["Ac", "9d", 0.5, 0, 0.5], ["O", "6c", 0, 0, 0.2298], ["O", "18h", 0.1569, 0.8431, 0.5606]], "relaxed_in": "r²SCAN", "starting_structure": "a calculated one from the Alexandria database"}, "values": {"sites": {"Rb1": {"Vzz_1e21_V_per_m2": -4.47, "asymmetry": 0.0, "Vzz_axis": "along c", "isotope": "87Rb", "quadrupole_coupling_size_MHz": 14.4, "highest_NQR_line_MHz": 7.21}, "Rb2": {"Vzz_1e21_V_per_m2": -8.86, "asymmetry": 0.37, "Vzz_axis": "at 41° to its shortest bond (to O)", "isotope": "87Rb", "quadrupole_coupling_size_MHz": 28.6, "highest_NQR_line_MHz": 14.6}, "Y": {"Vzz_1e21_V_per_m2": 6.65, "asymmetry": 0.0}, "Ac": {"Vzz_1e21_V_per_m2": 51.1, "asymmetry": 0.39}, "O1": {"Vzz_1e21_V_per_m2": 1.7, "asymmetry": 0.0, "isotope": "17O", "quadrupole_coupling_size_MHz": 1.05, "highest_NQR_line_MHz": 0.315}, "O2": {"Vzz_1e21_V_per_m2": 1.85, "asymmetry": 0.63, "isotope": "17O", "quadrupole_coupling_size_MHz": 1.15, "highest_NQR_line_MHz": 0.322}}}, "ground_state": {"method": "r²SCAN", "program": "dft", "energy_above_hull_meV_per_atom": 28, "magnetic_order": "none"}, "run_times": {"this_property": ["r²SCAN single point with electric field gradients (16 atoms, 5×5×5 k-mesh): 26 s on 4 vCPUs (Intel Xeon)."]}}